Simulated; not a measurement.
{"formula": "Sr5Ca5Mg2", "space_group": "C2/m", "property": "relaxed structure and formation energy", "method": {"name": "r²SCAN", "program": "dft", "known_error": "On alloys and other crystals with few anions or none in our tests, it missed measured formation enthalpies by 0.05 eV per atom and volumes by 1.5% on average. Its competing phases and elements may have used any of our builds. Put on one zero, their energies agreed within 0.13 meV per atom in nine of ten, but about one magnetic run in fifty ended in another state."}, "notes": ["A learned potential took the relaxation's first steps, and DFT finished it. No distortion of lower symmetry was looked for, except any that an order of spins or orbitals brings, so the crystal may be unstable against one.", "The hull is built from a list of measured and predicted phases of these elements, in the same method. Most of those were relaxed by a learned potential and then loosely by DFT, which in a few left the potential's cell as it was.", "The states at the Fermi level are averaged over about 0.1 eV.", "A label such as Sr1 counts that element's sites, in the structure's order.", "The formation energy is relative to fcc Sr (ferromagnetic in r²SCAN, unlike the real metal; the moments lower that metal by about 8 meV per Sr atom), fcc Ca and hcp Mg.", "Our list of phases has no other structure of this formula, so none was compared."], "values": {"formation_energy_eV_per_atom": 0.026, "energy_above_hull_meV_per_atom": 65, "cohesive_energy_eV_per_atom": 1.88, "band_gap_eV": 0.0, "states_at_fermi_level_per_eV_per_atom": 1.15, "unenhanced_sommerfeld_coefficient_mJ_per_K2_per_mol_of_atoms": 2.71, "density_g_per_cm3": 2.14, "volume_Å3_per_atom": 44.33, "magnetic_order": "none", "dimensions_of_bonding": 3, "is_polar": false, "nearest_neighbours_Å": {"Ca–Mg": 3.5, "Sr–Mg": 3.68, "Sr–Ca": 3.76, "Ca–Ca": 4.04}, "neighbours": {"Sr1": "6 Ca at 3.76 Å, 2 Sr at 3.80 Å and 4 Mg at 4.00 Å [distorted cuboctahedron]", "Sr2": "3 Mg (1 at 3.68 and 2 at 3.71 Å), 3 Sr (1 at 3.80, 1 at 4.08 and 1 at 4.25 Å) and 7 Ca at 3.96 to 4.33 Å", "Sr3": "8 Ca at 4.01 to 4.23 Å and 4 Sr (1 at 4.08, 2 at 4.19 and 1 at 4.25 Å) [cuboctahedron]", "Ca1": "4 Ca at 4.04 Å and 8 Sr (4 at 4.18 and 4 at 4.20 Å) [cuboctahedron]", "Ca2": "3 Mg (2 at 3.65 and 1 at 3.76 Å), 7 Sr at 3.76 to 4.23 Å and 3 Ca (1 at 4.04 and 2 at 4.31 Å)", "Ca3": "2 Mg at 3.50 and 3.55 Å, 7 Sr at 3.76 to 4.33 Å and 3 Ca (1 at 4.04 and 2 at 4.31 Å)", "Mg": "5 Ca at 3.50 to 3.76 Å and 5 Sr (1 at 3.68, 2 at 3.71 and 2 at 4.00 Å)"}, "lowest_mixture_of_other_formulas": [{"formula": "Sr2Ca", "space_group": "P-3m1", "share_of_atoms": 0.625, "formation_energy_eV_per_atom": -0.01, "structure_is_from": "our own calculations"}, {"formula": "CaMg2", "space_group": "P6_3/mmc", "share_of_atoms": 0.25, "formation_energy_eV_per_atom": -0.131, "structure_is_from": "the Materials Project"}, {"formula": "Ca", "share_of_atoms": 0.125}], "energy_above_that_mixture_meV_per_atom": 65}, "structure": {"cell": {"a": 17.733, "b": 5.952, "c": 11.7, "beta": 120.5}, "sites": [["Sr", "2a", 0, 0, 0], ["Sr", "4i", 0.1074, 0, 0.7901], ["Sr", "4i", 0.1647, 0, 0.4935], ["Ca", "2d", 0, 0.5, 0.5], ["Ca", "4i", 0.2457, 0, 0.21], ["Ca", "4i", 0.424, 0, 0.7725], ["Mg", "4i", 0.3478, 0, 0.9958]], "relaxed_in": "r²SCAN", "before_relaxation": {"source": "a calculated one from the Alexandria database", "space_group": "C2/m", "cell": {"a": 17.678, "b": 5.909, "c": 11.615, "beta": 120.76}, "sites": [["Sr", "2a", 0, 0, 0], ["Sr", "4i", 0.1066, 0, 0.789], ["Sr", "4i", 0.1646, 0, 0.4942], ["Ca", "2d", 0, 0.5, 0.5], ["Ca", "4i", 0.246, 0, 0.2115], ["Ca", "4i", 0.424, 0, 0.77], ["Mg", "4i", 0.3478, 0, 0.9937]]}}, "notes_on_the_results": {"notes": ["No lower state came from starting with parallel or opposed spins. The first, coarse run had moments, which died in the relaxation."]}, "run_times": {"relaxation_and_ground_state": ["The learned potential PET-MAD, first guess at the structure, which DFT may not use (12 atoms): 17 s on 4 vCPUs (AMD EPYC).", "r²SCAN single point, 2 runs (12 atoms): 8 s (60 k-points, light settings) and 29 s (24 k-points, spin-polarised) on 4 vCPUs (AMD EPYC).", "r²SCAN single point, 7 runs (12 atoms, 60 k-points, spin-polarised, light settings): 16 to 36 s each on 16 vCPUs (Intel Xeon), summing to 2.6 min.", "r²SCAN relaxation, 3 runs (12 atoms): from 29 s (200 k-points, 5 steps) to 1.7 min (80 k-points, spin-polarised, 7 steps) on 16 vCPUs, summing to 3.0 min.", "r²SCAN single point with band energies (12 atoms, 108 k-points, bands at 149 k-points): 24 s on 16 vCPUs (Intel Xeon).", "Together these used 1.7 vCPU-hours."]}}